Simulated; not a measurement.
{"formula": "Ba3WO6", "space_group": "Fm-3m", "property": "core-level binding energy in X-ray photoemission", "of": {"line": "Ba 3d5/2"}, "method": {"name": "HSE06 without the valence electrons' spin–orbit coupling, with a core electron taken out of one atom in a supercell of 40 atoms, and the valence electrons relaxed (ΔSCF)", "program": "dft", "known_error": "In our tests without moments, this calculation in HSE06 put 15 measured lines of elements past Ti too low by 0.4 to 2.8 eV, and in our runs it put the 3d lines of Ba and Cs about 5 eV below estimates that add r²SCAN's shift to the metal's measured line, so only differences between one element's crystals should be set against measurements."}, "notes": ["The hole leaves the supercell charged. The DFT code adds 0.55 eV for its periodic images, with the electrons' permittivity of 4.2 that it gives in r²SCAN.", "Counted from the valence band's top, an energy tells as much of that top as of the atom's charge, and a spectrum that is counted from the Fermi level would lie higher.", "The sites of Ba are numbered as the structure lists them, and a value without a site is the mean over its atoms.", "The energies are the calculation's own, with no measured line to set their scale. In the supercell, the DFT code's search for a lower state of the electrons was off. Satellites, vibrations and surfaces are left out.", "The remaining notes are on the crystal's structure and ground state.", "A real form can lie above another if it is made at high pressure or temperature. DFT can also misrank two forms, as r²SCAN puts rutile above anatase, and hcp Co above bcc.", "In a wide-gap oxide of Ti, V, Nb, Ta, Mo or W, the gap in r²SCAN is typically 0 to 15% below the measured edge of absorption, by our tests."], "structure": {"cell": {"a": 8.853}, "sites": [["Ba", "4a", 0, 0, 0], ["Ba", "8c", 0.25, 0.25, 0.25], ["W", "4b", 0.5, 0.5, 0.5], ["O", "24e", 0.2831, 0, 0]], "relaxed_in": "r²SCAN", "starting_structure": "a calculated one from the Materials Project"}, "values": {"binding_energy_from_the_valence_band_top_eV": 773.79, "binding_energy_from_the_valence_band_top_by_site_eV": {"Ba1": 771.73, "Ba2": 774.82}, "counted_from": "the valence band's top"}, "ground_state": {"method": "r²SCAN", "program": "dft", "energy_above_hull_meV_per_atom": 106, "magnetic_order": "none"}, "notes_on_the_results": {"notes": ["The same calculation in plain r²SCAN gives a mean of 777.27 eV. Part of that difference is the core's own, and alike in all of the element's crystals.", "The remaining notes are on the crystal's structure and ground state.", "The crystal lies 106 meV per atom above another structure of this formula, one built by analogy with a form of Sr₃WO₆, in space group P1."]}, "run_times": {"this_property": ["HSE06 single point (10 atoms, 32 k-points): 14 s on 16 vCPUs (AMD EPYC).", "r²SCAN DFPT permittivity and Born charges with their ground state (10 atoms, 4×4×4 k-mesh, 4×4×4 k-mesh for the field's response in a reduced basis): 1.9 min on 4 vCPUs (Intel Xeon).", "pydefect, image-charge correction: 2 s on 4 vCPUs (AMD EPYC).", "HSE06 ΔSCF core-level binding energy from a ground state and a spin-polarised core-hole run, 2 runs (40 atoms, 2×2×2 k-mesh): 4.0 to 4.2 min each on 16 vCPUs (AMD EPYC).", "r²SCAN single point (10 atoms, 32 k-points): 2 s on 4 vCPUs (AMD EPYC).", "r²SCAN ΔSCF core-level binding energy from a ground state and a spin-polarised core-hole run, 2 runs (40 atoms, 2×2×2 k-mesh): 35 to 47 s each on 16 vCPUs.", "Together these used 2.8 vCPU-hours."]}}